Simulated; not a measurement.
{"material": "Pt(001) on LaOBr(001) (matlockite structure)", "family": "metal films on oxides and halides", "design": {"metal": "Pt(001)", "substrate": "LaOBr(001)"}, "interface": "Pt(001) on LaOBr(001) (matlockite structure)", "metal_structure": "fcc", "model": "A clean film on a clean face, at 0 K. It is strained to a common cell with at least six of its atoms to a layer, and never to a smaller one or a multiple of that, even where the two lattices match, so it usually meets the face at many different sites. The work of adhesion is the work to part them, or twice the metal's surface energy if that is less. The contact angle follows from it by the Young–Dupré equation.", "method": "r²SCAN+rVV10 with PAW at 450 eV, in the DFT code. The learned potential PET-MAD searched for the face's reconstruction and the film's placing, and DFT relaxed the lowest that it found, with the ceramic's lower half held and the film's outer layers rigid. There is no dipole correction. Each material's crystal and surface energy, and an insulator's band edges, were calculated once beforehand, and aren't among this design's timed runs.", "check_against_measurements": {"summary": "The work of adhesion was compared with published wetting, mostly read at second hand (Harding 1970, Ogino 1973, Li 1992, Gladkikh 2015, and others). Nearly all is of liquid drops, whose works were divided by 0.78, the median ratio of the liquids' measured tensions to the calculated surface energies. On 46 pairs, changes were 0.73 J/m² off, against 0.84 for predicting none, but changes of substrate alone were no better than predicting none, and Fe, Co and Ni on silica came out about 1 J/m² too low. So the least change is supported only for a change of metal. A single contact angle, fitted to all pairs, does better, at 0.60. Pairs that reacted in the laboratory were left out, though some are allowed here, such as Ti on MgO. The angle was not scored, and the height and the barrier are unchecked. Three pairs that were found later, on Y₂O₃ and BaTiO₃, were missed by 0.4 to 0.6 J/m², and leave those figures nearly as they are. Only 16 of the listed crystals were compared, so the rest are unchecked, as are films of Sb, Bi and compounds.", "properties": {"work of adhesion": {"bar": "missed, with an error in a change of 0.73 J/m² where at most 0.45 was allowed, and 73% of signs right where 80% were needed", "least_change_taken_as_resolved": "0.8 J/m²"}}, "failed": {"a work of adhesion's change between two substrates": "an error in a change of 0.68 J/m², against a bar of 0.45 and 0.60 for predicting no change"}}, "work_of_adhesion_J_per_m2": 0.6, "work_to_part_J_per_m2": 0.6, "work_to_part_before_sides_relax_J_per_m2": 0.67, "work_to_part_by_PET_MAD_J_per_m2": 0.16, "given_back_as_sides_relax_J_per_m2": {"film": 0.03, "ceramic": 0.04}, "contact_angle_degrees": 140, "metal_surface_energy_J_per_m2": 2.5, "ceramic_surface_energy_mean_of_both_faces_J_per_m2": 0.23, "first_layer_above_highest_ceramic_atom_angstrom": 2.53, "first_layer_to_nearest_ceramic_atom": {"Pt–Br": {"least_angstrom": 2.6, "mean_angstrom": 3.1, "film_atoms": 9, "film_atoms_near_the_least": 4, "near_means_within_angstrom": 0.35}, "Pt–La": {"least_angstrom": 3.94, "mean_angstrom": 4.3, "film_atoms": 9, "film_atoms_near_the_least": 4, "near_means_within_angstrom": 0.35}, "Pt–O": {"least_angstrom": 5.25, "mean_angstrom": 5.33, "film_atoms": 9, "film_atoms_near_the_least": 9, "near_means_within_angstrom": 0.35}}, "in_the_top_angstrom_of_a_cell_of_the_bare_face": "1 Br", "area_angstrom2": 68.7, "film_principal_strains": [-0.0049, -0.0049], "angle_as_laid_between_film_shortest_in_plane_bond_and_face_shortest_repeat_degrees": 0.0, "k_mesh": [3, 3, 1], "electron_barrier_with_HSE06_edges_eV": 2.0, "ceramic_HSE06_gap_on_its_mesh_eV": 5.18, "barrier_range_over_the_middle_atoms_eV": 0.13, "barrier_definition": "The bulk's HSE06 conduction edge, lined up on the electrostatic potential at the slab's middle atoms, less the slab's r²SCAN+rVV10 Fermi level. The range is the span of those atoms' line-ups. That span is between single sites of a thin, relaxed slab, and isn't the mean's error. In 173 test designs the innermost atoms alone moved the mean by at most about 0.25 eV.", "bulk_HSE06_and_r2SCAN_edges_seconds_on_16_CPUs": 27, "crystals": ["LaOBr is indexed in P4/nmm, with a = 4.143 Å, c = 7.410 Å, as DFT relaxed it. It started from the Crystallography Open Database's entry 1530049, which PET-MAD relaxed first."], "structure_relaxed_by_PET_MAD": {"cell_angstrom": [[8.287, 0.0, 0.0], [0.0, 8.287, 0.0], [0.0, 0.0, 32.334]], "elements": ["Br", "Br", "Br", "Br", "La", "La", "La", "La", "O", "O", "O", "O", "O", "O", "O", "O", "La", "La", "La", "La", "Br", "Br", "Br", "Br", "Br", "Br", "Br", "Br", "La", "La", "La", "La", "O", "O", "O", "O", "O", "O", "O", "O", "La", "La", "La", "La", "Br", "Br", "Br", "Br", "Pt", "Pt", "Pt", "Pt", "Pt", "Pt", "Pt", "Pt", "Pt", "Pt", "Pt", "Pt", "Pt", "Pt", "Pt", "Pt", "Pt", "Pt", "Pt", "Pt", "Pt", "Pt", "Pt", "Pt", "Pt", "Pt", "Pt", "Pt", "Pt", "Pt", "Pt", "Pt", "Pt", "Pt", "Pt", "Pt"], "positions_angstrom": [[2.07, 8.285, 5.5], [2.07, 4.141, 5.5], [6.214, 8.285, 5.5], [6.214, 4.141, 5.5], [8.285, 2.07, 7.087], [8.285, 6.213, 7.087], [4.141, 2.07, 7.087], [4.141, 6.213, 7.087], [8.285, 8.285, 8.278], [8.285, 4.142, 8.278], [4.141, 8.285, 8.278], [4.141, 4.142, 8.278], [2.07, 2.07, 8.278], [2.07, 6.214, 8.278], [6.213, 2.07, 8.278], [6.213, 6.214, 8.278], [2.07, 8.285, 9.472], [2.07, 4.142, 9.472], [6.213, 8.285, 9.472], [6.213, 4.142, 9.472], [0.0, 2.072, 10.97], [0.0, 6.215, 10.97], [4.143, 2.072, 10.97], [4.143, 6.215, 10.97], [2.062, 0.003, 13.094], [2.062, 4.146, 13.085], [6.206, 0.003, 13.085], [6.206, 4.146, 13.084], [8.276, 2.073, 14.578], [8.277, 6.223, 14.578], [4.126, 2.074, 14.578], [4.126, 6.222, 14.577], [8.282, 8.294, 15.819], [8.284, 4.149, 15.776], [4.125, 8.293, 15.819], [4.123, 4.149, 15.772], [2.059, 2.071, 15.82], [2.059, 6.225, 15.819], [6.204, 2.069, 15.773], [6.203, 6.228, 15.77], [2.058, 8.294, 17.014], [2.059, 4.149, 17.001], [6.204, 8.291, 16.994], [6.201, 4.149, 16.96], [8.219, 2.119, 18.441], [8.225, 6.188, 18.428], [4.157, 2.119, 18.42], [4.155, 6.19, 18.412], [10.244, 5.565, 20.96], [10.247, 2.824, 20.961], [10.239, 8.336, 20.94], [7.475, 5.591, 20.818], [7.482, 2.816, 20.825], [7.457, 8.338, 20.969], [12.99, 5.581, 20.824], [12.994, 2.81, 20.824], [13.006, 8.334, 20.967], [11.621, 6.949, 22.898], [11.644, 4.19, 22.882], [11.622, 1.432, 22.898], [8.853, 6.949, 22.893], [8.84, 4.191, 22.884], [8.854, 1.433, 22.893], [6.095, 6.929, 22.884], [6.102, 4.189, 22.744], [6.095, 1.448, 22.888], [10.242, 5.57, 24.871], [10.242, 2.808, 24.871], [10.242, 8.332, 24.871], [7.48, 5.57, 24.871], [7.48, 2.808, 24.871], [7.48, 8.332, 24.871], [13.005, 5.57, 24.871], [13.005, 2.808, 24.871], [13.005, 8.332, 24.871], [11.624, 6.951, 26.834], [11.624, 4.189, 26.834], [11.624, 1.426, 26.834], [8.861, 6.951, 26.834], [8.861, 4.189, 26.834], [8.861, 1.426, 26.834], [6.099, 6.951, 26.834], [6.099, 4.189, 26.834], [6.099, 1.426, 26.834]]}, "structure_relaxed_by_DFT": {"cell_angstrom": [[8.287, 0.0, 0.0], [0.0, 8.287, 0.0], [0.0, 0.0, 32.334]], "elements": ["Br", "Br", "Br", "Br", "La", "La", "La", "La", "O", "O", "O", "O", "O", "O", "O", "O", "La", "La", "La", "La", "Br", "Br", "Br", "Br", "Br", "Br", "Br", "Br", "La", "La", "La", "La", "O", "O", "O", "O", "O", "O", "O", "O", "La", "La", "La", "La", "Br", "Br", "Br", "Br", "Pt", "Pt", "Pt", "Pt", "Pt", "Pt", "Pt", "Pt", "Pt", "Pt", "Pt", "Pt", "Pt", "Pt", "Pt", "Pt", "Pt", "Pt", "Pt", "Pt", "Pt", "Pt", "Pt", "Pt", "Pt", "Pt", "Pt", "Pt", "Pt", "Pt", "Pt", "Pt", "Pt", "Pt", "Pt", "Pt"], "positions_angstrom": [[2.07, 8.285, 5.5], [2.07, 4.141, 5.5], [6.214, 8.285, 5.5], [6.214, 4.141, 5.5], [8.285, 2.07, 7.087], [8.285, 6.213, 7.087], [4.141, 2.07, 7.087], [4.141, 6.213, 7.087], [8.285, 8.285, 8.278], [8.285, 4.142, 8.278], [4.141, 8.285, 8.278], [4.141, 4.142, 8.278], [2.07, 2.07, 8.278], [2.07, 6.214, 8.278], [6.213, 2.07, 8.278], [6.213, 6.214, 8.278], [2.07, 8.285, 9.472], [2.07, 4.142, 9.472], [6.213, 8.285, 9.472], [6.213, 4.142, 9.472], [0.0, 2.072, 10.97], [0.0, 6.215, 10.97], [4.143, 2.072, 10.97], [4.143, 6.215, 10.97], [2.064, 0.002, 13.051], [2.064, 4.145, 13.044], [6.207, 0.001, 13.044], [6.207, 4.145, 13.041], [8.282, 2.069, 14.532], [8.282, 6.224, 14.532], [4.125, 2.069, 14.532], [4.125, 6.223, 14.533], [8.285, 8.29, 15.768], [8.286, 4.147, 15.705], [4.122, 8.29, 15.77], [4.119, 4.146, 15.707], [2.059, 2.065, 15.77], [2.058, 6.227, 15.771], [6.202, 2.064, 15.704], [6.202, 6.229, 15.705], [2.06, 8.29, 16.978], [2.057, 4.145, 16.934], [6.206, 8.29, 16.93], [6.203, 4.146, 16.891], [8.202, 2.143, 18.382], [8.204, 6.156, 18.38], [4.189, 2.137, 18.373], [4.186, 6.161, 18.37], [10.25, 5.562, 20.981], [10.252, 2.814, 20.978], [10.245, 8.329, 20.919], [7.48, 5.574, 20.844], [7.484, 2.804, 20.846], [7.466, 8.327, 20.981], [13.0, 5.568, 20.849], [13.0, 2.803, 20.844], [13.008, 8.326, 20.985], [11.63, 6.944, 22.891], [11.657, 4.186, 22.888], [11.63, 1.428, 22.888], [8.86, 6.944, 22.885], [8.84, 4.186, 22.886], [8.86, 1.428, 22.883], [6.102, 6.92, 22.889], [6.106, 4.186, 22.802], [6.101, 1.452, 22.887], [10.247, 5.567, 24.832], [10.247, 2.805, 24.832], [10.247, 8.329, 24.832], [7.485, 5.567, 24.832], [7.485, 2.805, 24.832], [7.485, 8.329, 24.832], [13.01, 5.567, 24.832], [13.01, 2.805, 24.832], [13.01, 8.329, 24.832], [11.629, 6.948, 26.794], [11.629, 4.186, 26.794], [11.629, 1.424, 26.794], [8.866, 6.948, 26.794], [8.866, 4.186, 26.794], [8.866, 1.424, 26.794], [6.104, 6.948, 26.794], [6.104, 4.186, 26.794], [6.104, 1.424, 26.794]]}, "notes_on_the_results": {"warnings": ["The ceramic itself would cleave for less than the work of adhesion, at 0.47 J/m²."]}, "run_times": ["search of a film's placings with PET-MAD (84 atoms): 66 s on 16 vCPUs (AMD EPYC).", "r²SCAN+rVV10 relaxation of a slab, 5 runs (36 to 84 atoms): 36 to 139 s each on 16 vCPUs (AMD EPYC, Intel Xeon).", "r²SCAN+rVV10 levels of a slab (84 atoms): 53 s on 16 vCPUs (AMD EPYC)."]}